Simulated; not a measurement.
{"formula": "V2Fe3Al3", "space_group": "Immm", "property": "relaxed structure and formation energy", "method": {"name": "r²SCAN", "program": "our DFT code", "known_error": "On magnetic metals in our tests, it missed measured formation enthalpies by 0.08 eV per atom and volumes by 2% on average. Its competing phases and elements may have used any of our builds. Put on one zero, their energies agreed within 0.13 meV per atom in nine of ten, but about one magnetic run in fifty ended in another state."}, "notes": ["A learned potential took the relaxation's first steps, and DFT finished it. No distortion of lower symmetry was looked for, except any that an order of spins or orbitals brings, so the crystal may be unstable against one.", "The hull is built from a list of measured and predicted phases of these elements, in the same method. Most of those were relaxed by a learned potential and then loosely by DFT, which in a few left the potential's cell as it was.", "In our tests the cohesive energies of 22 transition metals missed by 0.4 eV per atom on average, and a compound carries its elements' errors in proportion.", "The states at the Fermi level are averaged over about 0.1 eV.", "A label such as Fe1 counts that element's sites, in the structure's order.", "The formation energy is relative to bcc V, ferromagnetic bcc Fe and fcc Al.", "Our list of phases has no other structure of this formula, so none was compared.", "r²SCAN puts the magnetic metals Cr, Fe and Co too low in energy beside many of their compounds, so one that has been made can seem unstable, most of all where that element is among its competing phases. In our tests, the formation energies of CoSb, Co₂P, Zr₂Co, HfCo₂, FeGe, FeSi and Cr₃Si lay about 0.1 to 0.2 eV per atom above measured ones, but those of Pt's alloys with Cr or Fe (CrPt₃, FePt, FePt₃ and Fe₃Pt) lay about as far below.", "r²SCAN can give a metal moments that are too large, or that the real one lacks, and can choose the wrong order."], "values": {"formation_energy_eV_per_atom": -0.219, "energy_above_hull_meV_per_atom": 64, "cohesive_energy_eV_per_atom": 4.48, "band_gap_eV": 0.0, "states_at_fermi_level_per_eV_per_atom": 0.5, "unenhanced_sommerfeld_coefficient_mJ_per_K2_per_mol_of_atoms": 1.17, "density_g_per_cm3": 5.67, "volume_Å3_per_atom": 12.82, "magnetic_order": "antiferromagnetic", "kind_of_order_is_decided_in_this_method": true, "net_moment_μB_per_formula_unit": 0.0, "dimensions_of_bonding": 3, "is_polar": false, "nearest_neighbours_Å": {"V–Fe": 2.4, "Fe–Al": 2.49}, "neighbours": {"V": "4 Fe (2 at 2.40 and 2 at 2.97 Å), 6 V (4 at 2.58 and 2 at 3.01 Å) and 4 Al (2 at 2.69 and 2 at 2.88 Å)", "Fe1": "8 Al (4 at 2.49 and 4 at 2.57 Å) and 6 Fe (4 at 2.95 and 2 at 3.01 Å)", "Fe2": "4 V (2 at 2.40 and 2 at 2.97 Å), 6 Al (4 at 2.57 and 2 at 2.58 Å) and 4 Fe (2 at 2.95 and 2 at 3.01 Å)", "Al1": "8 Fe (4 at 2.57 and 4 at 2.58 Å) and 6 Al (4 at 2.87 and 2 at 3.01 Å)", "Al2": "6 Fe (2 at 2.49 and 4 at 2.57 Å), 4 V (2 at 2.69 and 2 at 2.88 Å) and 4 Al (2 at 2.87 and 2 at 3.01 Å)"}, "lowest_mixture_of_other_formulas": [{"formula": "Fe2VAl", "space_group": "Fm-3m", "share_of_atoms": 0.75, "formation_energy_eV_per_atom": -0.264, "structure_is_from": "the Materials Project"}, {"formula": "VAl3", "space_group": "I4/mmm", "share_of_atoms": 0.25, "formation_energy_eV_per_atom": -0.336, "structure_is_from": "the Materials Project"}], "energy_above_that_mixture_meV_per_atom": 64}, "structure": {"cell": {"a": 3.01, "b": 4.163, "c": 16.368}, "sites": [["V", "4i", 0, 0, 0.2577], ["Fe", "2a", 0, 0, 0], ["Fe", "4j", 0.5, 0, 0.372], ["Al", "2c", 0.5, 0.5, 0], ["Al", "4j", 0.5, 0, 0.1211]], "relaxed_in": "r²SCAN", "before_relaxation": {"source": "a calculated one from the Alexandria database", "space_group": "Immm", "cell": {"a": 2.923, "b": 4.101, "c": 16.418}, "sites": [["V", "4i", 0, 0, 0.2603], ["Fe", "2a", 0, 0, 0], ["Fe", "4j", 0.5, 0, 0.373], ["Al", "2c", 0.5, 0.5, 0], ["Al", "4j", 0.5, 0, 0.1213]]}}, "repeats": [{"of": "relaxation and ground state", "report": ["VASP relaxed V₂Fe₃Al₃ again in r²SCAN, from our DFT code's structure but with its own starting spins, with VASP's own PAW files and energies of the elements. Our DFT code's values are in brackets.", "It has space group Immm, with a = 3.142 Å (3.010 Å), b = 4.063 Å (4.163 Å), c = 16.039 Å (16.368 Å), and no atom shifted by more than 0.039 Å within the cell.", "Formation energy: −0.219 eV per atom (−0.219).", "Volume: 12.80 Å³ per atom (12.82).", "Gap: 0.00 eV (0.00).", "Net moment: 1.74 μB per formula unit (0.00).", "Largest site moment: 2.17 μB (2.15).", "Magnetism: undecided, since the lowest states are too close to rank with confidence. One has opposed spins and no net moment, and the results here are for another, which is ferrimagnetic, with a net moment of 1.74 μB per formula unit (μ₀M = 0.198 T). Spins are opposed in all of the Fe2–V pairs at 2.45 Å and in all of the V–V pairs at 2.58 Å. The moments within atomic spheres, whose radii are about 0.4 of each atom's shortest bond and so grow with it, are V ±1.06; Fe1 1.92; Fe2 ±2.17; Al1 −0.03; Al2 0.01 and −0.05 μB.", "This is the lowest state found from 26 collinear starts. On one structure close to the final one, rougher runs with fewer k-points give the states these energies in meV per V or Fe atom, by the share of pairs that are opposed: all of Fe2–V at 2.45 Å and all of Fe1–Fe2 at 2.86 Å, −59; this order (all of Fe2–V at 2.45 Å and half of Fe1–Fe2 at 2.86 Å), −58; all of Fe1–Fe2 at 2.86 Å (0.1 μB on V), −27; parallel (0.1 μB on V), 0. With each relaxed and with the full k-points, this state lies 56 meV per V or Fe atom below parallel spins. The order that is lowest in the list ends 0.8 meV per V or Fe atom above this one. The list leaves out further states, from −11.2 up.", "By our own fit to the orders' energies, the couplings compete. So a non-collinear order, which this search leaves out, may be lower.", "This order shifts atoms by up to 0.05 Å, which is averaged out in the structure above."], "run_times": {"this_calculation": ["The learned potential PET-OMat, finite-difference Hessian to precondition DFT's relaxation, 11 runs: from 9 s (8 atoms) to 17 s (16 atoms) on 4 vCPUs, summing to 2.4 min."]}}], "run_times": {"relaxation_and_ground_state": ["The learned potential PET-OMat, first guess at the structure, which DFT may not use (8 atoms): 9 s on 4 vCPUs (AMD EPYC).", "Our DFT code, r²SCAN single point (8 atoms, 96 k-points, spin-polarised): 2.1 min on 4 vCPUs (AMD EPYC).", "Our DFT code, r²SCAN relaxation, 7 runs: from 8 s (8 atoms, 400 k-points, 7 steps) to 28 s (16 atoms, 432 k-points, spin-polarised, 4 steps) on 16 vCPUs (AMD EPYC), summing to 2.2 min.", "Our DFT code, r²SCAN single point, 7 runs (8 atoms, light settings): from 14 s (480 k-points) to 35 s (480 k-points, spin-polarised) on 4 vCPUs (Intel Xeon), summing to 3.0 min.", "Our DFT code, r²SCAN single point, 14 runs (spin-polarised): from 8 s to 28 s (both of those: 16 atoms, 240 k-points, light settings) on 16 vCPUs, summing to 3.3 min.", "Our DFT code, r²SCAN single point with band energies (16 atoms, 432 k-points, bands at 222 k-points, spin-polarised): 21 s on 16 vCPUs (AMD EPYC).", "Together these used 1.9 vCPU-hours."]}}